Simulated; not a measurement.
{"formula": "Sr3In2P4", "space_group": "Pnnm", "property": "point defect", "of": {"defect": "interstitial H"}, "method": {"name": "HSE06 supercell at one k-point, with the atoms held where r²SCAN+rVV10 left them after a search in PBEsol, and corrected for its size", "program": "VASP 6.6.1, with our DFT code for the band gap and the permittivities, and pydefect 0.10.1 for the correction", "known_error": "Hydrogen's levels were 0.09 eV from measured ones on average in eight semiconductors."}, "notes": ["Charges from +1 to −1 were calculated, in a supercell of 72 atoms whose images lie 11.0 Å apart. There, at one mean-value k-point, away from Γ, VASP relaxed twelve defect structures with PBEsol, and then, with r²SCAN+rVV10, the best at each charge that the defect held. A relaxation stops, often at its first step in the second functional, once it is predicted to gain under 4 meV more in the first or 8 meV in the second, and that gain is counted. One that runs out of steps may have up to 50 meV left. The size correction (after Kumagai and Oba) uses a static permittivity of 14.8 to 17.5 by axis.", "Only its likeliest places were calculated, so a lower one may have been missed. Only the nearest neighbours are listed, so longer bonds may be left out."], "caution": "The crystal's structure or ground state is in some doubt; see the notes after the results.", "values": {"host_band_gap_eV": 1.33, "stable_charges": [1, -1], "transition_levels": [{"charges": "+1/-1", "above_valence_band_eV": 1.05, "below_conduction_band_eV": 0.28}]}, "structure": {"cell": {"a": 6.849, "b": 16.289, "c": 4.297}, "sites": [["Sr", "2a", 0, 0, 0], ["Sr", "4g", 0.2883, 0.1985, 0], ["In", "4g", 0.1341, 0.4146, 0], ["P", "4g", 0.2388, 0.5676, 0], ["P", "4g", 0.2453, 0.8339, 0]], "relaxed_in": "r²SCAN+rVV10", "starting_structure": "a calculated one from the Materials Project"}, "ground_state": {"method": "r²SCAN+rVV10", "program": "our DFT code", "energy_above_hull_meV_per_atom": 0, "magnetic_order": "none"}, "notes_on_the_results": {"notes": ["VASP then ran HSE06 on three of the defect's structures and on the perfect cell, with the atoms held. Those are the states that were stable in r²SCAN or might become so, and the hybrid hasn't tested any other charge. The valence-band top is the perfect cell's highest level, moved by r²SCAN's step from its k-point to the true top, and the gap of 1.3 eV is HSE06's by our DFT code.", "As the Fermi level rises through the gap, the defect's charge goes from +1 to −1. (+1/−1) lies 1.05 eV above the valence-band top and 0.28 eV below the conduction-band bottom. It takes more than one electron at once (negative U), and there the charge 0 lies 0.26 eV higher by a hydrogen-like estimate.", "Counting from the valence-band top, the study from r²SCAN+rVV10's energies, in the same gap, has (+1/−1) at 1.04 eV.", "At a charge of +1, it has 1 P at 1.45 Å. At a charge of −1, it has 1 In at 2.14 Å and 3 Sr at 2.38 Å.", "The remaining notes are on the crystal's structure and ground state.", "Learned potentials relaxed some other structures of this formula and put them higher, and DFT didn't calculate them, so one may still be lower.", "At its size, the gap in r²SCAN+rVV10 is typically 20 to 40% too narrow, by our tests, and can be under half the real one."]}, "run_times": {"this_property": ["Our DFT code, r²SCAN single point, 2 runs (18 atoms): 14 s (24 k-points) and 25 s (84 k-points) on 4 vCPUs (AMD EPYC).", "Our DFT code, r²SCAN single point with band energies (18 atoms, 24 k-points, bands at 44 k-points): 10 s on 16 vCPUs (AMD EPYC).", "Our DFT code, r²SCAN single point with band energies (18 atoms, 24 k-points, bands at 4 k-points): 10 s on 4 vCPUs (AMD EPYC).", "Our DFT code, HSE06 single point (18 atoms, 30 k-points): 86 s on 32 vCPUs (AMD EPYC).", "Our DFT code, r²SCAN single point with band energies (18 atoms, 64 k-points, bands at 4 k-points): 21 s on 4 vCPUs (AMD EPYC).", "Our DFT code, r²SCAN DFPT Γ-point phonons, permittivity and Born charges with their ground state (18 atoms, 48 k-points, 234-point k-mesh for the density and further k-points of its own for the field's response): 3.0 min on 16 vCPUs (AMD EPYC).", "pydefect, finite-size charge corrections, 18 runs: 2 to 3 s each on 4 vCPUs (AMD EPYC), summing to 47 s.", "Its runs, timed or not, include those on the perfect crystal, and the semilocal search for the defect's structures."]}}